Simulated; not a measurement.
{"step": "CHICO* + O* → CICO* + OH*", "face": "Ru(0001)", "about": "Part of a network of reactions for the thermal atomic layer deposition of Ru on itself. The slab was cut from the crystal at rev-vdW-DF2's lattice (a = 2.711, c = 4.276 Å), and is 6.4 Å thick, with its lowest 50% of atoms held. In rev-vdW-DF2's tests of this slab with Cl, CO and an adatom, a finer k-mesh than the energies' moved an energy of adsorption by up to 0.01 eV (0.5%), a wider cell (where the site was the same) by 0.01 eV (0.6%), and more held layers by 0.07 eV (3.3%), where the percentages are of those energies' mean size.", "method": "Plane-wave PAW DFT in our DFT code. rev-vdW-DF2 made the structures and vibrations, from starts that learned potentials proposed, and r²SCAN+rVV10, optB88-vdW and RPBE are single points on those structures. optB88-vdW is close kin to rev-vdW-DF2, so their agreement shows little, and RPBE has no dispersion, so it binds large fragments too weakly. A star marks what is adsorbed. Each fragment is alone in its cell on a clean face, where a film that grows is crowded and rough. Energies are electronic, with no zero-point energy unless they say so. The slab is Ru64, with its lowest 32 atoms held, in a cell of 1.02 nm² by 22.5 Å, with a dipole correction. Its k-mesh is 2×2 shifted for structures and 3×3 shifted for energies, which are extrapolated from a Gaussian smearing of 0.2 eV. Each energy had a search for lower electronic states. rev-vdW-DF2's also tested for a magnet, and the other methods have spin only where it found one. Wavenumbers are with the slab held still, so by the reduced mass the stretch of a bond to one of its atoms is too low, by up to about half where that atom is much the lighter. Reactants and products are each at their lowest found, and apart, from runs that aren't among those timed here. Atoms count as bonded within 1.22 times the sum of their covalent radii plus 0.1 Å, and hollows of different stacking aren't told apart.", "search": "The learned potential PET-MAD began 36 scans and 80 guesses with the bonds half made, and refined the lowest, which it also tried at 24 other places. Another learned potential climbed from 32 copies of the lowest tops. DFT tried 2 of the lowest paths, and a lower one may exist. Moves between sites and conformers are taken to be faster than the step. One calculator jumped between all these structures, which is the likely cause of any warning on its trajectory's energy.", "known_errors": ["Against 15 barriers of small molecules on Ru, Rh, Ir and NiAl, derived from measurements (three are those of functionals that match molecular beams, one of them RPBE), the mean absolute error was 0.41 eV (46% of the mean size) in rev-vdW-DF2, 0.50 (55%) in r²SCAN+rVV10, 0.35 (39%) in optB88-vdW and 0.16 (18%) in RPBE. On average rev-vdW-DF2 put the 7 from the gas 0.56 eV (77%) too low, the 5 splittings on the surface 0.29 eV (31%) too low and the 3 recombinations 0.28 eV (22%) too high. In rev-vdW-DF2, 29 differences between them of over 0.2 eV (0.87 on average) were 58% off, and 86% had the right sign. So rev-vdW-DF2 missed our pass mark (0.2 eV and 25%, with differences under 50% off and 85% right in sign). RPBE met it. Trends between faces are barely tested. No measured case had a halogen, a precursor or a large ligand, or was on Mo or a silicide.", "A random 162 steps were searched again on PET-MAD alone, about three times as hard and from another seed. In rev-vdW-DF2 its top was over 0.1 eV lower (about 14% of a typical barrier) in 24, and that much higher in 11. Only 10 of the lower ones were converged saddles that lead to the products, and those were at most 0.5 eV lower.", "As a test of the program alone, VASP made r²SCAN+rVV10 single points on the same structures for 1099 steps of smaller fragments without spin. Its barriers differed from our DFT code's by a mean 0.004 eV (0.6% of their mean size), and by at most 0.03."], "outcome": "The top is a saddle that was converged on DFT's forces, with a negative curvature along its mode. DFT relaxations from its two sides gave the structures before and after it. Those could stop at 0.05 eV/Å, so either may be a shelf and no true minimum.", "top_above_the_reactants_eV": {"rev-vdW-DF2": 1.84, "r²SCAN+rVV10": 2.0, "optB88-vdW": 1.87, "RPBE": 1.83, "range": "0.17 eV, 9% of their mean size (0.16 eV without RPBE)"}, "reaction_energy_eV": {"rev-vdW-DF2": 4.2, "r²SCAN+rVV10": 4.45, "optB88-vdW": 4.0, "RPBE": 3.41, "range": "1.04 eV, 26% of their mean size (0.45 eV without RPBE)", "signs": "agree"}, "rates": {"about": "By transition-state theory, at kT/h over the highest in free energy of the top and the two sides, with no tunnelling, diffusion or count of equivalent paths. Where two fragments meet, a constant is per site, and is to be multiplied by both coverages. The adsorbate's atoms vibrate harmonically on a rigid slab, with imaginary modes and those under 50 cm⁻¹ raised to that, which understates the entropy of what is loosely bound.", "°C": [200, 300, 400], "backward": "In every method its free energy only falls, so it's at the theory's ceiling of kT/h, about 1e13 per s."}, "in_rev-vdW-DF2": {"apart": {"CHICO*": "O to 1 Ru; C to 3 Ru; C to 1 Ru; I to 2 Ru", "O*": "O to 3 Ru", "OH*": "O to 3 Ru", "CICO*": "O to 3 Ru"}, "along_the_path": {"before": {"eV_against_the_top_on_the_structures_mesh": -1.75, "parting_C3–H4_Å": 1.1, "forming_H4–O6_Å": 3.05, "bonded": "O to 1 Ru; C to 3 Ru; C to 1 Ru; I to 2 Ru; O to 3 Ru"}, "top": {"eV_against_the_top_on_the_structures_mesh": 0.0, "parting_C3–H4_Å": 1.47, "forming_H4–O6_Å": 1.17, "bonded": "O to 1 Ru; C to 3 Ru; C to 1 Ru; I to 2 Ru; O to 2 Ru"}, "after": {"eV_against_the_top_on_the_structures_mesh": -2.78, "parting_C3–H4_Å": 3.87, "forming_H4–O6_Å": 0.99, "bonded": "C to 1 Ru; C to 3 Ru; I to 3 Ru; O to 2 Ru"}}, "at_the_top": {"bonds_to_the_slab_Å": {"O1–Ru(s)": [2.08], "C2–Ru(s)": [2.13, 2.32, 2.42], "C3–Ru(s)": [2.04], "I5–Ru(s)": [2.68, 2.72], "O6–Ru(s)": [2.07, 2.08]}, "own_bonds_Å": {"O1–C2": 1.31, "C2–C3": 1.45, "C3–I5": 2.31, "H4–O6": 1.17}, "bader_charge_e": -1.32, "bader_charges_e": {"O1": -0.99, "C2": 0.42, "C3": -0.44, "H4": 0.47, "I5": 0.16, "O6": -0.94}, "work_function_eV": {"clean": 5.3, "with_it": 5.18}, "d_band_centre_of_the_bonded_atoms_when_clean_eV": -1.46, "largest_move_of_a_slab_atom_Å": 0.11, "wavenumbers_cm-1": "1133i 45 71 122 173 214 241 255 345 398 438 490 574 583 975 1167 1170 1263", "structure_Å": "O1 0.00 0.00 2.02; C2 1.00 -0.77 1.68; C3 0.89 -2.19 2.00; H4 -0.35 -2.97 2.10; I5 2.83 -3.38 2.35; O6 -1.27 -3.54 1.66; Ru(s) -0.53 0.08 0.02; Ru(s) 0.86 -2.32 -0.04; Ru(s) 2.20 0.00 0.11; Ru(s) 2.23 -4.67 0.03; Ru(s) 3.61 -2.33 0.01; Ru(s) -0.56 -4.63 0.05; Ru(s) -1.87 -2.38 0.03"}}, "notes": ["Past the top further bonds part, to give CCO* + OH* + I*, so the path doesn't end at the equation's products, and any backward rate follows only from detailed balance. ", "In rev-vdW-DF2, r²SCAN+rVV10, optB88-vdW, RPBE the top lies below the reactants or the products, so the barrier is only the rise to the higher of those."], "run_times": ["a search for a fragment's poses with the learned potential PET-MAD (69 atoms): 971 s on 16 vCPUs (Intel Xeon).", "a search for a step's saddles with the learned potential PET-MAD (70 atoms): 4,074 s on 16 vCPUs (Intel Xeon).", "rev-vdW-DF2 search for a saddle and its ends in our DFT code, with the learned potential PET-MAD choosing the steps, 2 runs (70 atoms): 276 to 5,157 s each on 16 vCPUs (AMD EPYC, Intel Xeon).", "rev-vdW-DF2 relaxation of a slab in our DFT code (64 atoms): 29 s on 16 vCPUs (AMD EPYC).", "rev-vdW-DF2 single point on a slab in our DFT code, with a search for lower electronic states, 3 runs (64 to 70 atoms): 16 to 310 s each on 16 vCPUs (AMD EPYC).", "r²SCAN+rVV10 single point on a slab in our DFT code, with a search for lower electronic states, 2 runs (64 to 70 atoms): 130 to 433 s each on 16 vCPUs (AMD EPYC, Intel Xeon).", "optB88-vdW single point on a slab in our DFT code, with a search for lower electronic states, 2 runs (64 to 70 atoms): 32 to 50 s each on 16 vCPUs (AMD EPYC).", "RPBE single point on a slab in our DFT code, with a search for lower electronic states, 2 runs (64 to 70 atoms): 24 to 50 s each on 16 vCPUs (AMD EPYC, Intel Xeon).", "searches for saddles and their ends with a learned potential, and not DFT (70 atoms): 9 s on one shared H100.", "rev-vdW-DF2 force constants of an adsorbate by finite differences in our DFT code (70 atoms): 451 s on 16 vCPUs (AMD EPYC)."]}